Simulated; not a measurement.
{"molecule": "Mo(CO)6", "what": "The cross section and rate for the ionisation of hexacarbonylmolybdenum by electrons, with its polarisability, in the gas", "formula": "C6MoO6", "ligands": {"CO": "carbonyl"}, "about": "Each species is calculated as one molecule in vacuum, in its lowest form found. Molecules are chosen to fill series, and some have never been made.", "series": ["The ions of M(CO)6, in the gas", "The ions of Mo(CO)5L (L neutral), in the gas", "The ions of Mo(CO)ₙ, in the gas"], "method": {"structure": "The lowest form found of the neutral, a singlet, from starts that the learned potential OrbMol-v2 proposed. It was relaxed in ωB97X-D3(BJ), in PySCF.", "cross_section": "The binary-encounter-Bethe (BEB) model of Kim and Rudd (Phys. Rev. A 50, 3954), a formula with no fitted constant, on the binding and kinetic energies of Hartree–Fock orbitals from PySCF 2.15.1. Those are in def2-TZVP. The level with the largest share (100%) of the orbital that ωB97X-D3(BJ)'s ion lacks is moved to ωB97M-V's vertical ionisation energy, as is any that lies above that, and the others keep Hartree–Fock's energies, which are often too deep. The rates depend strongly on those levels, so they're rougher than the peak. It's the total over all the ions that a collision gives, but leaves out excitation followed by autoionisation. Orbitals of like energies are listed together. Atoms beyond Ne have that basis uncontracted, and SBKJC core potentials, after Huo and Kim (Chem. Phys. Lett. 319, 576). Ionisation from those cores is left out.", "on_G₀W₀'s_levels": "The same sum, on ωB97X-D3(BJ)'s orbitals in that basis, with their binding energies from PySCF's G₀W₀ (density-fitted, by analytic continuation), and with no level moved. Each estimates a band of the photoelectron spectrum, without spin–orbit coupling, though beyond about 20 eV a real band often breaks up into satellites. Levels that DFT puts deeper than 40 eV only keep DFT's energies, and are marked so. A level's make-up is Löwdin's, in the free atoms' orbitals.", "dipole_and_polarisability": "ωB97M-V without its VV10 term, in PySCF, with all electrons in x2c-TZVPPall and diffuse functions. The polarisability is the electronic part alone, from the dipole in small static fields."}, "checks_against_measurements": ["On 1 measured peak cross section of a transition metal's compound, BEB on Hartree–Fock's levels is off by 0.30 Å² (2.0%), but that is too few to judge. BEB on G₀W₀'s levels is off by 9.7%.", "The rates, and the cross sections away from the peak, aren't checked.", "On 23 measured first photoelectron bands of transition metals' compounds (mostly closed shells), G₀W₀ is off by a mean of 0.25 eV (2.6%) and at most 0.7 eV, which passes the limit of 5% that was set beforehand. Their deeper levels aren't checked.", "On 16 measured polarisabilities (of hydrides, halides, three metallocenes and OsO4), ωB97M-V is off by a mean of 0.31 Å³ (3.6%), which passes the limit of 6% that was set beforehand, as do its trends. It had no case like this one, so this counts as unchecked."], "doubts": ["Some of these results are doubtful; see the notes after them."], "vertical_ionisation_energy_eV": {"ωB97M-V": 8.34, "PBE0-D3(BJ)": 8.68, "r²SCAN-D4": 8.8, "B2GP-PLYP-D3(BJ)": 8.72}, "Hartree–Fock_orbitals_[binding_eV,kinetic_eV,electrons]": [[9.0, 44.0, 6, "moved to the ionisation energy"], [16.2, 51.6, 6], [17.5, 54.3, 12], [17.9, 49.7, 16], [19.4, 50.0, 2], [22.1, 70.3, 10], [22.9, 58.5, 2], [41.3, 77.7, 12], [50.2, 49.0, 6], [81.3, 32.6, 2], [309.9, 436.2, 12], [562.3, 794.4, 12]], "BEB_cross_section_Å²": {"10 eV": 0.838, "12 eV": 1.82, "15 eV": 3.05, "20 eV": 5.63, "30 eV": 11.8, "50 eV": 17.7, "70 eV": 19.8, "100 eV": 20.2, "200 eV": 17.3, "500 eV": 10.7, "1000 eV": 6.68}, "its_peak": {"eV": 92, "Å²": 20.3}, "BEB_rate_coefficient_for_Maxwellian_electrons_m³_per_s": {"kT = 2 eV": {"value": 8.8e-16, "with_the_methods'_highest_and_lowest_ionisation_energies": [6.4e-16, 8.8e-16]}, "kT = 3 eV": {"value": 5e-15, "with_the_methods'_highest_and_lowest_ionisation_energies": [4e-15, 5e-15]}, "kT = 5 eV": {"value": 2.5e-14, "with_the_methods'_highest_and_lowest_ionisation_energies": [2.2e-14, 2.5e-14]}, "kT = 10 eV": {"value": 1.2e-13, "with_the_methods'_highest_and_lowest_ionisation_energies": [1.2e-13, 1.2e-13]}}, "on_G₀W₀'s_levels": {"G₀W₀_levels_[binding_eV,kinetic_eV,electrons,make-up]": [[8.3, 47.0, 6, "64% Mo 4d, 23% O 2p"], [13.9, 52.7, 6, "41% C 2s, 28% C 2p"], [15.5, 50.7, 4, "31% Mo 4d, 23% O 2p"], [15.8, 55.6, 12, "71% O 2p, 28% C 2p"], [16.1, 50.9, 12, "61% O 2p, 33% C 2p"], [16.5, 54.3, 2, "45% O 2p, 23% C 2p"], [18.9, 70.3, 10, "54% O 2p, 21% O 2s"], [19.4, 55.5, 2, "30% C 2s, 29% O 2p"], [34.9, 78.9, 12, "58% O 2s"], [44.8, 49.2, 6, "96% Mo 4p", "DFT's"], [71.8, 32.9, 2, "92% Mo 4s", "DFT's"], [283.3, 435.4, 12, "99% C 1s", "DFT's"], [525.6, 793.7, 12, "100% O 1s", "DFT's"]], "BEB_cross_section_Å²": {"10 eV": 0.797, "12 eV": 1.74, "15 eV": 3.05, "20 eV": 7.16, "30 eV": 14.5, "50 eV": 21.1, "70 eV": 23.2, "100 eV": 23.5, "200 eV": 19.8, "500 eV": 12.2, "1000 eV": 7.56}, "its_peak": {"eV": 88, "Å²": 23.6}, "BEB_rate_coefficient_for_Maxwellian_electrons_m³_per_s": {"kT = 2 eV": 8.7e-16, "kT = 3 eV": 5.3e-15, "kT = 5 eV": 2.9e-14, "kT = 10 eV": 1.5e-13}, "agreement": "Its first level, at 8.34 eV, is within 1% of ωB97M-V's vertical ionisation energy without its spin–orbit shift. Its peak is 16% above that on Hartree–Fock's levels, and its rate at kT = 3 eV is 7% above theirs."}, "in_ωB97M-V": {"dipole_moment_D": 0.0, "mean_polarisability_Å³": 21.0}, "atoms_in_ωB97X-D3(BJ)_Å": "Mo 0.000 0.000 0.000; C 0.137 1.256 -1.627; O 0.212 1.950 -2.529; C -1.617 -0.941 -0.863; O -2.512 -1.461 -1.341; C -1.270 1.335 0.922; O -1.971 2.074 1.432; C 1.269 -1.335 -0.923; O 1.971 -2.074 -1.432; C 1.617 0.941 0.863; O 2.512 1.461 1.341; C -0.137 -1.255 1.628; O -0.212 -1.950 2.528", "notes_on_the_results": {"doubts": ["ωB97M-V lies 0.34 eV outside the other functionals' range for the vertical ionisation energy, so the main value is unsure. In smaller compounds of transition metals where it did so, CCSD(T) usually lay towards the others."]}, "run_times": ["ωB97X-D3(BJ) relaxations of a neutral species, with its vibrations, and its single points in four functionals and with spin–orbit coupling, and its ions at that structure, its Hartree–Fock orbitals and its dipole in small fields, in PySCF (13 atoms): 1,551 s on 16 vCPUs (AMD EPYC).", "ωB97X-D3(BJ) single points of a neutral and its cation, with the neutral's Hartree–Fock orbitals and G0W0 levels, in PySCF (13 atoms): 223 s on 16 vCPUs (AMD EPYC)."]}